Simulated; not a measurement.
{"formula": "Ag2Au3In2", "space_group": "C2/m", "property": "plasma frequency and Fermi velocity", "method": {"name": "r²SCAN", "program": "The DFT code and BoltzTraP2 26.3.1", "known_error": "In our tests on 28 metals, its plasma frequencies missed the measured ones by 13% in the median and were mostly too high, most of all in the magnets Fe and FeSn, at 1.7 and 2.6 times the measured."}, "notes": ["BoltzTraP2 interpolated the bands from 3289 irreducible k-points. The sums over the Fermi surface are at 300 K, without spin–orbit coupling. The plasma frequency is Drude's, unscreened. All electrons are taken to have one mean free path λ, which isn't calculated. Correlations that make electrons heavier are left out."], "values": {"plasma_frequency_eV": 6.7, "rms_fermi_velocity_1e5_m_per_s": 11.0, "resistivity_times_mean_free_path_1e-16_ohm_m2": 12.6, "lowest_plasma_frequency_eV": 6.29, "highest_plasma_frequency_eV": 7.44, "resistivity_times_mean_free_path_along_best_axis_1e-16_ohm_m2": 10.9, "resistivity_times_mean_free_path_along_worst_axis_1e-16_ohm_m2": 14.3}, "structure": {"cell": {"a": 12.919, "b": 3.254, "c": 7.148, "beta": 114.52}, "sites": [["Ag", "4i", 0.3877, 0, 0.2126], ["Au", "2a", 0, 0, 0], ["Au", "4i", 0.092, 0, 0.4379], ["In", "4i", 0.3033, 0, 0.7669]], "relaxed_in": "r²SCAN", "starting_structure": "a calculated one from the Alexandria database"}, "ground_state": {"method": "r²SCAN", "program": "dft", "energy_above_hull_meV_per_atom": 75, "magnetic_order": "none"}, "notes_on_the_results": {"notes": ["The plasma frequency is 7.44 eV at 6° from the normal to the bc plane, 6.32 along b and 6.29 at 6° from c, with a root mean square of 6.70. On their own k-mesh, these sums have 0.28 states per eV and atom at the Fermi level.", "The resistivity times λ is 10.9 × 10⁻¹⁶ Ω m² at 5° from the normal to the bc plane, 13.2 along b and 14.3 at 5° from c, with a harmonic mean of 12.6."]}, "run_times": {"this_property": ["r²SCAN single point with band energies, 9 runs (7 atoms, 384 k-points): from 11 s (bands at 152 k-points) to 38 s (bands at 1,096 k-points) on 16 vCPUs, summing to 3.1 min.", "BoltzTraP2, band interpolation and Boltzmann transport, 3 runs (7 atoms): from 12 s (4 bands, 152 irreducible k-points) to 12 s (5 bands, 1,130 irreducible k-points) on 4 vCPUs (Intel Xeon), summing to 36 s.", "BoltzTraP2, band interpolation and Boltzmann transport (7 atoms, 5 bands, 3,289 irreducible k-points): 26 s on 32 vCPUs (AMD EPYC).", "Together these used 67 vCPU-minutes."]}}